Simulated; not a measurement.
{"formula": "CsH2F", "space_group": "Pmmn", "property": "electric field gradients and quadrupole couplings", "method": {"name": "r²SCAN+rVV10", "program": "dft", "known_error": "In our tests on 74 crystals, 83 quadrupole couplings of various elements lay typically 10% from the measured ones, and within 25% four times in five, though small ones can be far off."}, "notes": ["The gradients are for atoms at rest. Vzz is the tensor's principal value of largest size. A coupling is the size of eQVzz/h, for the isotope's tabulated quadrupole moment Q (Stone, IAEA, INDC(NDS)-0833, 2021).", "Our tests had no ²H.", "The remaining notes are on the crystal's structure and ground state.", "The gap in r²SCAN+rVV10 is typically 20 to 30% too narrow, by our tests."], "values": {"sites": {"Cs": {"Vzz_1e21_V_per_m2": 9.47, "asymmetry": 0.41, "Vzz_axis": "along c (towards a neighbouring F)", "isotope": "133Cs", "quadrupole_coupling_size_MHz": 0.786, "highest_NQR_line_MHz": 0.165}, "H": {"Vzz_1e21_V_per_m2": 3.21, "asymmetry": 0.01, "isotope": "2H", "quadrupole_coupling_size_MHz": 0.222, "highest_NQR_line_MHz": 0.167}, "F": {"Vzz_1e21_V_per_m2": 0.92, "asymmetry": 0.04}}}, "structure": {"origin_choice": 2, "cell": {"a": 4.094, "b": 4.217, "c": 8.407}, "sites": [["Cs", "2a", 0.25, 0.25, 0.1764], ["H", "4f", 0.659, 0.25, 0.5273], ["F", "2a", 0.25, 0.25, 0.8306]], "relaxed_in": "r²SCAN+rVV10", "starting_structure": "a calculated one from the Open Quantum Materials Database"}, "ground_state": {"method": "r²SCAN+rVV10", "program": "dft", "energy_above_hull_meV_per_atom": 35, "magnetic_order": "none"}, "run_times": {"this_property": ["r²SCAN+rVV10 single point with electric field gradients (8 atoms, 294 k-points): 15 s on 4 vCPUs (Intel Xeon)."]}}